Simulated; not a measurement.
{"formula": "VPd6Bi", "space_group": "P4/mmm", "property": "altermagnetism and spin splitting", "method": {"name": "r²SCAN", "program": "dft", "known_error": "Its classing of a given order agreed with a second analysis for all 137 antiferromagnets in our tests, so it is as sure as the calculated order and structure."}, "notes": ["In the calculated order, spins are opposed in all of the V–V pairs at 3.99 Å and in none at 5.65 Å. The real crystal's pattern can be another.", "The values leave out spin–orbit coupling.", "The remaining notes are on the crystal's structure and ground state.", "r²SCAN can give a metal moments that are too large, or that the real one lacks, and can choose the wrong order."], "structure": {"cell": {"a": 3.994, "c": 7.984}, "sites": [["V", "1a", 0, 0, 0], ["Pd", "1c", 0.5, 0.5, 0], ["Pd", "1d", 0.5, 0.5, 0.5], ["Pd", "4i", 0, 0.5, 0.2326], ["Bi", "1b", 0, 0, 0.5]], "relaxed_in": "r²SCAN", "starting_structure": "a calculated one from the Alexandria database"}, "values": {"is_altermagnet": false, "largest_spin_moment_within_a_sphere_μB": 1.9}, "ground_state": {"method": "r²SCAN", "program": "dft", "energy_above_hull_meV_per_atom": 9, "magnetic_order": "antiferromagnetic"}, "notes_on_the_results": {"notes": ["It isn't an altermagnet, since a translation takes one spin's atoms to the other's, which makes the two spins' bands the same at every k-point. None of the orders that were searched is one."]}}